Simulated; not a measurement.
{"formula": "La3In3Al", "space_group": "C2/m", "property": "electric field gradients and quadrupole couplings", "method": {"name": "r²SCAN", "program": "dft", "known_error": "In our tests on 74 crystals, none a known magnet or with a U, 83 quadrupole couplings lay typically 10% from the measured ones, but small ones can be far off, and in four salts with nearly degenerate d orbitals Fe's Mössbauer splittings were mostly 1.6 to 3 times too large."}, "notes": ["The gradients are for atoms at rest. Vzz is the tensor's principal value of largest size. A coupling is the size of eQVzz/h, for the isotope's tabulated quadrupole moment Q (Stone, IAEA, INDC(NDS)-0833, 2021). A site's number counts its element's sites in the structure's order.", "Spin–orbit coupling is left out, which can move the gradients at and beside In. In our tests it moved some heavy elements' by next to nothing, and Bi's in Bi₂Se₃ by over half.", "The gradients are those of the magnetic state, whose order, uneven filling of the orbitals or slight distortion can give a site a gradient or an asymmetry that the structure's symmetry forbids. Where it makes a site's atoms differ, the largest is given. An NQR line leaves out the hyperfine field of that order, which would split it.", "The remaining notes are on the crystal's structure and ground state.", "r²SCAN can give a metal moments that are too large, or that the real one lacks, and can choose the wrong order."], "caution": "Some of these results are doubtful; see the notes after them.", "structure": {"cell": {"a": 11.85, "b": 4.785, "c": 15.754, "beta": 109.55}, "sites": [["La", "4i", 0.0312, 0, 0.3829], ["La", "4i", 0.1001, 0, 0.9194], ["La", "4i", 0.2437, 0, 0.2274], ["In", "4i", 0.3597, 0, 0.46], ["In", "4i", 0.3868, 0, 0.925], ["In", "4i", 0.4655, 0, 0.7655], ["Al", "4i", 0.2596, 0, 0.6124]], "relaxed_in": "r²SCAN", "starting_structure": "a calculated one from the Alexandria database"}, "values": {"sites": {"La1": {"Vzz_1e21_V_per_m2": 5.26, "asymmetry": 0.33, "isotope": "139La", "quadrupole_coupling_size_MHz": 26.2, "highest_NQR_line_MHz": 5.55}, "La2": {"Vzz_1e21_V_per_m2": -2.77, "asymmetry": 0.05, "isotope": "139La", "quadrupole_coupling_size_MHz": 13.8, "highest_NQR_line_MHz": 2.95}, "La3": {"Vzz_1e21_V_per_m2": -2.28, "asymmetry": 0.21, "isotope": "139La", "quadrupole_coupling_size_MHz": 11.4, "highest_NQR_line_MHz": 2.42}, "In1": {"Vzz_1e21_V_per_m2": 8.76, "asymmetry": 0.29, "isotope": "115In", "quadrupole_coupling_size_MHz": 164, "highest_NQR_line_MHz": 27.1}, "In2": {"Vzz_1e21_V_per_m2": 6.8, "asymmetry": 0.86, "isotope": "115In", "quadrupole_coupling_size_MHz": 127, "highest_NQR_line_MHz": 19.8}, "In3": {"Vzz_1e21_V_per_m2": -7.64, "asymmetry": 0.91, "isotope": "115In", "quadrupole_coupling_size_MHz": 143, "highest_NQR_line_MHz": 22.1}, "Al": {"Vzz_1e21_V_per_m2": 0.82, "asymmetry": 0.56, "Vzz_axis": "at 62° to its shortest bond (to In)", "isotope": "27Al", "quadrupole_coupling_size_MHz": 2.9, "highest_NQR_line_MHz": 0.826}}}, "ground_state": {"method": "r²SCAN", "program": "dft", "energy_above_hull_meV_per_atom": 23, "magnetic_order": "ferromagnetic"}, "notes_on_the_results": {"notes": ["By Löwdin's projections, Al's p orbital along the axis of Vzz holds 0.72 electrons, and the two across it 0.75 each on average. These counts move charge from anions to cations, so they compare only between sites with like neighbours, and to about 0.03 electron. In our tests an imbalance of under 0.2 electron followed the gradient poorly.", "At La1, La2, La3, In1, In2 and In3, a coarser mesh of k-points may change the gradient by up to a quarter, or by 0.04 × 10²¹ V/m² where it is small.", "Where the asymmetry is near 1, Vzz's sign and axis say little."]}, "run_times": {"this_property": ["r²SCAN single point with electric field gradients, 2 runs (14 atoms, spin-polarised): 82 s (288 k-points) and 1.7 min (432 k-points) on 16 vCPUs (AMD EPYC).", "r²SCAN single point (14 atoms, 300 k-points, spin-polarised): 1.9 min on 16 vCPUs (AMD EPYC).", "Together these used 79 vCPU-minutes."]}}